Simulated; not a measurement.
{"formula": "NdFe3(BO3)4", "space_group": "R32", "property": "phonon spectrum", "method": {"name": "harmonic phonons by finite displacements in r²SCAN+U", "program": "Our DFT code for the forces and phonopy 4.13 for the interpolation, with our own scripts for the force constants and sums", "known_error": "In our tests of r²SCAN on magnetic insulators, mostly with a U, the highest optical frequency at Γ, without any longitudinal shift, was typically 1% from the measured one and at worst 35% (17 crystals), and the entropy, which lacks the spins' part, up to 22% too low (4)."}, "notes": ["The force constants are from frozen waves at 4 distinct wavevectors, on a superlattice that is at least 12 Å across.", "The LO–TO splitting is from Born charges and ε∞ found by perturbation theory in our DFT code with PBEsol+U, on the crystal as relaxed in PBEsol+U, with a U of 3.5 eV on Fe, so the longitudinal modes and the highest frequency are less sure than the rest.", "The optical frequencies at Γ are without the shift of the longitudinal modes.", "The sums over the modes are given whether or not the crystal survives to each temperature, and leave out anharmonicity, thermal expansion and the spins' part.", "The sums also lack the part of the 4f electrons that are held in the core.", "An instability between the calculated wavevectors could be missed, as could a weak one to a uniform strain.", "The Debye temperature is that of a Debye spectrum with the same mean frequency, and can lie far from the usual one, which rests on the sound waves.", "The dispersion's lines are in the reciprocal axes of the conventional cell, and run from Γ up to the wave that doubles the primitive cell. A point with * is interpolated, which is least sure for the lowest branches, and can make a real mode imaginary. At ζ = 0 the longitudinal modes have their shift for that direction.", "Wavevectors q are in the reciprocal axes of the conventional cell. After ≡ comes the shortest equivalent one.", "Our tests of these vibrations against measurement had no crystal with a partly filled 4f shell in the core.", "The remaining notes are on the crystal's structure and ground state.", "Nd is calculated as trivalent, with its 4f electrons held in the core, so their moment and levels are left out. Its PAW file is pslibrary's, regenerated with an added f projector that was set by agreement with VASP.", "In our tests on oxides, the gap in r²SCAN with a U missed measured ones by 0.5 eV on average, and was about as often too wide as too narrow.", "r²SCAN+U can choose the wrong magnetic order, or give one to a crystal that really has none."], "structure": {"cell": {"a": 9.614, "c": 7.643}, "sites": [["Nd", "3a", 0, 0, 0], ["Fe", "9d", 0.5497, 0, 0], ["B", "3b", 0, 0, 0.5], ["B", "9e", 0.4472, 0, 0.5], ["O", "9e", 0.5906, 0, 0.5], ["O", "9e", 0.8564, 0, 0.5], ["O", "18f", 0.0249, 0.214, 0.1854]], "relaxed_in": "r²SCAN+U (U = 2.5 eV on Fe)", "starting_structure": "a measured one from the Crystallography Open Database"}, "values": {"has_imaginary_modes": false, "highest_frequency_cm-1": 1409, "optical_frequencies_at_gamma_cm-1": [25, 86, 86, 156, 156, 158, 175, 188, 188, 190, 201, 232, 232, 253, 257, 257, 270, 270, 294, 299, 309, 309, 353, 353, 357, 379, 379, 383, 383, 386, 434, 434, 469, 577, 577, 621, 621, 623, 632, 661, 661, 683, 731, 731, 739, 946, 969, 969, 988, 1200, 1200, 1226, 1226, 1236, 1285, 1305, 1305], "highest_longitudinal_frequency_at_gamma_cm-1": 1401, "frequencies_at_zone_boundary_cm-1": {"q = (1/2, 0, 1/2)": [42, 69, 105, 116, 120, 141, 148, 163, 183, 186, 193, 213, 218, 220, 233, 238, 242, 250, 269, 272, 282, 284, 311, 315, 322, 334, 346, 356, 365, 379, 385, 394, 397, 424, 447, 463, 581, 594, 609, 618, 624, 638, 657, 664, 715, 716, 739, 749, 948, 973, 978, 982, 1195, 1213, 1223, 1242, 1253, 1296, 1313, 1354], "q = (0, 1/2, 1) ≡ (1/2, 1/2, 0)": [46, 52, 98, 127, 133, 149, 161, 183, 185, 201, 201, 210, 232, 232, 242, 246, 252, 256, 269, 285, 286, 290, 301, 315, 330, 332, 340, 359, 361, 364, 374, 397, 404, 410, 427, 469, 589, 592, 604, 612, 625, 649, 658, 659, 686, 726, 741, 747, 954, 974, 975, 984, 1194, 1195, 1215, 1252, 1280, 1283, 1307, 1409], "q = (0, 0, 3/2) ≡ (0, 1, 1/2)": [92, 105, 105, 127, 127, 149, 149, 171, 190, 195, 195, 219, 231, 231, 249, 249, 264, 264, 280, 295, 295, 300, 310, 324, 325, 325, 331, 359, 359, 371, 375, 375, 375, 455, 455, 459, 584, 584, 588, 622, 622, 646, 658, 658, 704, 704, 738, 749, 952, 980, 980, 982, 1189, 1189, 1201, 1257, 1257, 1343, 1352, 1352]}, "dispersion_cm-1": {"(ζ, 0, 0)": {"ζ = 0": [0, 0, 0, 25, 86, 94, 156, 156, 158, 175, 188, 190, 190, 201, 232, 232, 253, 257, 262, 270, 277, 294, 299, 309, 327, 353, 356, 357, 379, 379, 383, 386, 432, 434, 469, 474, 577, 578, 621, 621, 623, 632, 661, 664, 683, 731, 732, 739, 946, 969, 969, 988, 1200, 1217, 1226, 1236, 1262, 1285, 1305, 1401], "ζ = 3/4*": [42, 84, 95, 116, 132, 150, 164, 173, 182, 199, 204, 224, 227, 232, 238, 244, 254, 259, 267, 275, 287, 293, 305, 316, 322, 330, 340, 354, 365, 369, 373, 388, 403, 420, 440, 474, 576, 591, 598, 616, 630, 648, 659, 663, 686, 727, 733, 755, 951, 974, 979, 982, 1188, 1199, 1213, 1255, 1267, 1289, 1328, 1395], "ζ = 3/2": [46, 52, 98, 127, 133, 149, 161, 183, 185, 201, 201, 210, 232, 232, 242, 246, 252, 256, 269, 285, 286, 290, 301, 315, 330, 332, 340, 359, 361, 364, 374, 397, 404, 410, 427, 469, 589, 592, 604, 612, 625, 649, 658, 659, 686, 726, 741, 747, 954, 974, 975, 984, 1194, 1195, 1215, 1252, 1280, 1283, 1307, 1409]}, "(ζ, ζ, 0)": {"ζ = 0": [0, 0, 0, 25, 86, 94, 156, 156, 158, 175, 188, 190, 190, 201, 232, 232, 253, 257, 262, 270, 277, 294, 299, 309, 327, 353, 356, 357, 379, 379, 383, 386, 432, 434, 469, 474, 577, 578, 621, 621, 623, 632, 661, 664, 683, 731, 732, 739, 946, 969, 969, 988, 1200, 1217, 1226, 1236, 1262, 1285, 1305, 1401], "ζ = 1/3*": [36, 60, 84, 116, 121, 140, 168, 176, 184, 193, 201, 208, 212, 228, 233, 246, 255, 258, 265, 278, 284, 290, 296, 315, 326, 333, 348, 354, 363, 369, 380, 397, 404, 426, 432, 471, 586, 594, 606, 614, 624, 642, 660, 661, 685, 728, 738, 745, 951, 973, 976, 984, 1195, 1199, 1218, 1250, 1278, 1282, 1307, 1406], "ζ = 1/2": [46, 52, 98, 127, 133, 149, 161, 183, 185, 201, 201, 210, 232, 232, 242, 246, 252, 256, 269, 285, 286, 290, 301, 315, 330, 332, 340, 359, 361, 364, 374, 397, 404, 410, 427, 469, 589, 592, 604, 612, 625, 649, 658, 659, 686, 726, 741, 747, 954, 974, 975, 984, 1194, 1195, 1215, 1252, 1280, 1283, 1307, 1409]}, "(0, 0, ζ)": {"ζ = 0": [0, 0, 0, 48, 86, 86, 156, 156, 166, 175, 188, 188, 197, 201, 232, 232, 257, 257, 269, 270, 270, 294, 309, 309, 322, 353, 353, 375, 379, 379, 383, 383, 434, 434, 442, 469, 577, 577, 621, 621, 623, 632, 661, 661, 721, 731, 731, 768, 946, 969, 969, 988, 1200, 1200, 1226, 1226, 1236, 1289, 1305, 1305], "ζ = 3/4*": [58, 91, 102, 104, 120, 159, 170, 177, 184, 192, 201, 204, 211, 233, 238, 241, 252, 253, 261, 270, 276, 300, 301, 306, 329, 337, 338, 356, 358, 366, 386, 395, 397, 424, 447, 471, 567, 590, 599, 619, 629, 648, 662, 664, 696, 728, 733, 767, 950, 972, 978, 983, 1187, 1199, 1219, 1248, 1262, 1281, 1326, 1372], "ζ = 3/2": [92, 105, 105, 127, 127, 149, 149, 171, 190, 195, 195, 219, 231, 231, 249, 249, 264, 264, 280, 295, 295, 300, 310, 324, 325, 325, 331, 359, 359, 371, 375, 375, 375, 455, 455, 459, 584, 584, 588, 622, 622, 646, 658, 658, 704, 704, 738, 749, 952, 980, 980, 982, 1189, 1189, 1201, 1257, 1257, 1343, 1352, 1352]}}, "density_of_states": {"bin_width_cm-1": 100, "percent_of_modes": [5, 13, 19, 17, 6, 4, 11, 6, 0, 7, 0, 2, 7, 3, 0]}, "mean_frequency_cm-1": 523, "mean_frequency_by_element_cm-1": {"Nd": 127, "Fe": 251, "B": 889, "O": 501}, "debye_temperature_of_the_mean_frequency_K": 1003, "widest_gap_cm-1": 197, "branch_groups": [{"branches": 36, "range_cm-1": [0, 475], "kinetic_energy_percent": {"O": 60, "Fe": 24}}, {"branches": 8, "range_cm-1": [567, 665], "kinetic_energy_percent": {"O": 86, "B": 12}}, {"branches": 4, "range_cm-1": [683, 770], "kinetic_energy_percent": {"B": 65, "O": 34}}, {"branches": 1, "range_cm-1": [946, 954], "kinetic_energy_percent": {"O": 99}}, {"branches": 3, "range_cm-1": [968, 988], "kinetic_energy_percent": {"O": 99}}, {"branches": 8, "range_cm-1": [1185, 1409], "kinetic_energy_percent": {"B": 73, "O": 27}}], "zero_point_energy_meV_per_atom": 97.2, "vibrational_free_energy_meV_per_atom": {"50 K": 97, "100 K": 96, "200 K": 89, "298 K": 77, "600 K": 7, "1000 K": -136}, "vibrational_entropy_J_per_K_mol_atoms": {"50 K": 0.9, "100 K": 3.4, "200 K": 9.6, "298 K": 15.2, "600 K": 28.3, "1000 K": 39.7}, "isochoric_heat_capacity_J_per_K_mol_atoms": {"50 K": 1.9, "100 K": 5.9, "200 K": 12.1, "298 K": 15.8, "600 K": 21.2, "1000 K": 23.4}, "isochoric_specific_heat_at_298_K_J_per_g_K": 0.579, "mean_on_site_force_constant_N_per_m": {"Nd": 205, "Fe": 253, "B": 603, "O": 330}, "rms_displacement_along_one_axis_at_298_K_Å": {"Nd": 0.085, "Fe": 0.069, "B": 0.074, "O": 0.093}, "rms_displacement_along_one_axis_at_0_K_Å": {"Nd": 0.035, "Fe": 0.039, "B": 0.051, "O": 0.057}, "rms_displacement_by_axis_at_298_K_Å": {"Nd": {"c": 0.086, "perpendicular to c": 0.085}, "Fe": {"c": 0.074, "perpendicular to c": 0.067}, "B": {"c": 0.083, "perpendicular to c": 0.069}, "O": {"c": 0.105, "perpendicular to c": 0.086}}}, "measured": ["Measured: highest zone-centre phonon 1302 cm⁻¹ (powder, IR absorption in KBr)."], "ground_state": {"method": "r²SCAN+U", "program": "our DFT code", "energy_above_hull_meV_per_atom": 15, "magnetic_order_without_4f_moments": "antiferromagnetic"}, "notes_on_the_results": {"notes": ["The zone's boundary is listed only where a wave doubles the cell. The softest mode there has 63% of its kinetic energy on Nd, 24% on O and 11% on Fe. Nd moves furthest.", "The forces are those of its calculated antiferromagnetic order at 0 K."]}, "run_times": {"this_property": ["Our DFT code, r²SCAN+U single point, 102 runs (spin-polarised): from 20 s (40 atoms, 4×4×4 k-mesh) to 1.9 min (80 atoms, 32 k-points) on 16 vCPUs, summing to 92 min.", "Our DFT code, PBEsol+U single point (40 atoms, 3×3×3 k-mesh, spin-polarised): 30 s on 4 vCPUs (AMD EPYC).", "Our DFT code, PBEsol+U single point (40 atoms, 108 k-points, spin-polarised): 28 s on 16 vCPUs (AMD EPYC).", "Our DFT code, PBEsol+U relaxation (40 atoms, 3×3×3 k-mesh, spin-polarised, 5 steps): 48 s on 16 vCPUs (AMD EPYC).", "Our DFT code, PBEsol+U single point with band energies, 3 runs (40 atoms, 108 k-points, spin-polarised): from 35 s (bands at 7 k-points) to 77 s (bands at 43 k-points) on 16 vCPUs (AMD EPYC), summing to 2.7 min.", "Our DFT code, PBEsol+U DFPT permittivity and Born charges with their ground state (40 atoms, 50 k-points, 72-point k-mesh for the field's response in a reduced basis, spin-polarised): 7.9 min on 16 vCPUs (AMD EPYC).", "phonopy, phonon spectrum and thermal properties from given force constants (20 atoms): 7 s on 4 vCPUs (Intel Xeon).", "phonopy, phonon density of states from given force constants (20 atoms): 2 s on 4 vCPUs (Intel Xeon).", "phonopy, phonon dispersion from given force constants (20 atoms): 2 s on 4 vCPUs (Intel Xeon).", "Together these used 28 vCPU-hours."]}}